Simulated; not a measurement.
{"formula": "Mg7Sn", "space_group": "I4/mmm", "property": "surface energy and work function", "of": {"face": "(1 1 4)", "termination": "Mg7Sn, with Mg7Sn at 2.59 Å beneath it as cut"}, "method": {"name": "r²SCAN on a slab", "program": "dft", "known_error": "In our r²SCAN tests, work functions were 0.2 eV too low on average and up to 0.7 (37 faces of 16 crystals), and five elements' mean surface energies within 21% of measurement; compounds' are untested."}, "notes": ["The surface stress is rough: in our test on one face of a metal, it went from 0.8 to 1.9 N/m with the mesh and the thickness.", "The cut breaks 25.9 Mg–Mg (3.15 to 3.21 Å) and 8.6 Mg–Sn (3.16 Å) bonds per nm², for the two new faces together.", "The slab is bare and stoichiometric. A learned potential (PET-OMat) chose its cut and starting positions, from which r²SCAN relaxed it. A reconstruction may have been missed, and no other thickness was tried.", "The values leave out spin–orbit coupling."], "values": {"surface_energy_J_per_m2": 0.57, "work_function_eV": 3.78, "tensile_surface_stress_averaged_over_directions_N_per_m": 1.1, "outer_atoms_move_out_from_slab_middle_A": {"Mg": 0.04, "Sn": -0.04}}, "structure": {"cell": {"a": 4.476, "c": 17.97}, "sites": [["Mg", "2a", 0, 0, 0], ["Mg", "4e", 0, 0, 0.2479], ["Mg", "8g", 0, 0.5, 0.1243], ["Sn", "2b", 0, 0, 0.5]], "relaxed_in": "r²SCAN", "starting_structure": "a calculated one from the Alexandria database", "slab": {"atoms": 32, "thickness_A": 10.3, "surface_cell": {"a": 6.33, "b": 11.44, "gamma": 73.9}}}, "ground_state": {"method": "r²SCAN", "program": "dft", "energy_above_hull_meV_per_atom": 42, "magnetic_order": "none"}, "run_times": {"this_property": ["The learned potential PET-OMat, first guess at the structure, which DFT may not use (8 atoms): 9 s on 4 vCPUs (AMD EPYC).", "The learned potential PET-OMat, screening and relaxations of candidate slabs, 3 runs (at most 112 atoms): from 31 s (1 face) to 3.4 min (14 faces) on 16 vCPUs (AMD EPYC), summing to 4.7 min.", "r²SCAN relaxation in a fixed cell, 5 runs (cell with vacuum): from 10 s (16 atoms, 81 k-points, 4 steps) to 2.0 min (48 atoms, 20 k-points, 4 steps) on 16 vCPUs (Intel Xeon), summing to 4.5 min.", "r²SCAN single point, 7 runs: from 12 s (16 atoms, 169 k-points, cell with vacuum) to 2.1 min (48 atoms, 42 k-points, cell with vacuum) on 16 vCPUs (Intel Xeon), summing to 6.6 min.", "r²SCAN single point, 2 runs (8 atoms): 85 s (1,352 k-points) and 2.1 min (1,170 k-points) on 4 vCPUs (Intel Xeon).", "Together these used 4.5 vCPU-hours.", "These runs were for 5 cuts of its faces together."]}}